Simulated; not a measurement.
{"formula": "Sr3GeO5", "space_group": "I4cm", "property": "effective masses", "method": {"name": "r²SCAN without spin–orbit coupling or phonons, as the bare bands' conductivity masses, averaged over each edge's carriers at 300 K", "program": "The DFT code and BoltzTraP2 26.3.1", "known_error": "In our tests against HSE06 with spin–orbit coupling, r²SCAN's mean masses were 8% off for the electrons of 12 semiconductors and 13% off for the holes of nine, which were mostly too light."}, "notes": ["A carrier's mass is the harmonic mean over directions.", "The distance to the next band is the least at one k-point, among the states within 0.1 eV of the edge.", "The remaining notes are on the crystal's structure and ground state.", "The gap in r²SCAN is typically 20 to 30% too narrow, by our tests."], "caution": "The crystal's structure or ground state is in some doubt; see the notes after the results.", "values": {"electron_mass_mₑ": 0.42, "electron_masses_by_direction_mₑ": {"in the ab plane": 0.44, "along c": 0.39}, "electron_density_of_states_mass_mₑ": 0.41, "effective_density_of_conduction_states_at_300_K_per_cm3": 6.7e+18, "conduction_bottom_at": "Γ", "distance_to_the_next_conduction_band_eV": 1.57, "hole_mass_mₑ": 2.1, "hole_masses_by_direction_mₑ": {"in the ab plane": 1.4, "along c": 35}, "hole_density_of_states_mass_mₑ": 12, "effective_density_of_valence_states_at_300_K_per_cm3": 1.1e+21, "valence_top_at": "Γ", "distance_to_the_next_valence_band_eV": 0.0}, "structure": {"cell": {"a": 6.878, "c": 11.27}, "sites": [["Sr", "4a", 0, 0, 0], ["Sr", "8c", 0.1804, 0.6804, 0.2411], ["Ge", "4b", 0.5, 0, 0.4899], ["O", "4a", 0, 0, 0.2303], ["O", "8c", 0.1406, 0.6406, 0.5869], ["O", "8c", 0.1407, 0.6407, 0.8928]], "relaxed_in": "r²SCAN", "starting_structure": "a calculated one from the Materials Project"}, "ground_state": {"method": "r²SCAN", "program": "dft", "energy_above_hull_meV_per_atom": 24, "magnetic_order": "none"}, "notes_on_the_results": {"notes": ["Two bands meet at the valence top.", "The remaining notes are on the crystal's structure and ground state.", "Another structure of this formula, one from the Materials Project in space group P4/ncc, lies 18 meV per atom below the crystal."]}, "run_times": {"this_property": ["r²SCAN single point with band energies, 4 runs (18 atoms, 32 k-points): from 9 s (bands at 1 k-point) to 1.8 min (bands at 254 k-points) on 4 vCPUs, summing to 4.0 min.", "r²SCAN single point with band energies, 3 runs (18 atoms, 32 k-points): from 20 s (bands at 158 k-points) to 54 s (bands at 320 k-points) on 16 vCPUs, summing to 2.0 min.", "BoltzTraP2, band interpolation and Boltzmann transport (18 atoms, 5 bands, 660 irreducible k-points): 15 s on 4 vCPUs (AMD EPYC).", "Together these used 49 vCPU-minutes."]}}